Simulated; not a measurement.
{"formula": "SiC", "space_group": "F-43m", "property": "point defect", "of": {"defect": "interstitial Ni"}, "method": {"name": "r²SCAN supercell at one k-point, searched from several starting structures in PBEsol, corrected for its size, and set against HSE06's band edges, with the energies of the states that are stable or nearly so from a larger supercell of 144 atoms", "program": "VASP 6.6.1, with our DFT code for the band edges and the permittivity, and pydefect 0.10.1 for the correction", "known_error": "Twenty-nine levels of Ti to Cu, nearly all in tetrahedral semiconductors, were 0.2 eV from measured ones on average, but both in gaps of over 3.5 eV were 0.8 too high; formation energies were 0.5 eV off for Schottky and Frenkel pairs, nearly all in halides, and a like calculation of neutral oxygen vacancies was 0.8 eV off; those tests had no larger supercell."}, "notes": ["The remaining notes are on the crystal's structure and ground state.", "The gap in r²SCAN is typically 20 to 30% too narrow, by our tests."], "caution": "Some of these results are doubtful; see the notes after them.", "values": {"host_band_gap_eV": 2.23, "stable_charges": [2, 1, 0], "further_charges_may_be_stable": true, "transition_levels": [{"charges": "+2/+1", "above_valence_band_eV": 0.18, "below_conduction_band_eV": 2.05}, {"charges": "+1/0", "above_valence_band_eV": 0.69, "below_conduction_band_eV": 1.54}], "formation_energy_with_fermi_level_at_valence_band_top_eV": {"+2": 3.33, "+1": 3.51, "0": 4.2}, "formation_energy_with_fermi_level_in_mid_gap_eV": 4.2, "growth_for_these_energies": {"favours_the_defect": "most", "chemical_potentials_from_elements_at_0_K_eV": {"Ni": -0.49}, "in_equilibrium_with": ["elemental C", "solid Ni₂Si from the Materials Project"]}, "unpaired_electrons": {"+2": 2, "+1": 1, "0": 0}, "capture_of_a_carrier": {"charge_before": 1, "captures": "electron", "zero_phonon_line_eV": 1.54, "relaxation_energy_eV": 0.21, "mean_phonon_energy_meV": 94, "huang_rhys_factor": 2.2, "classical_barrier_to_nonradiative_capture_eV": 2.13, "emission_peak_if_radiative_eV": 1.33, "emission_width_at_300_K_eV": 0.34}}, "structure": {"cell": {"a": 4.356}, "sites": [["Si", "4a", 0, 0, 0], ["C", "4c", 0.25, 0.25, 0.25]], "relaxed_in": "r²SCAN", "starting_structure": "a measured one from the Crystallography Open Database"}, "ground_state": {"method": "r²SCAN", "program": "our DFT code", "energy_above_hull_meV_per_atom": 0, "magnetic_order": "none"}, "notes_on_the_results": {"notes": ["Charges from +4 to 0 were calculated, in a supercell of 72 atoms whose images lie 9.7 Å apart. There, at one mean-value k-point, away from Γ, VASP relaxed 26 defect structures with PBEsol, and then, with r²SCAN, the best at each charge that the defect held. A relaxation stops, often at its first step in the second functional, once it is predicted to gain under 4 meV more in the first or 8 meV in the second, and that gain is counted. One that runs out of steps may have up to 50 meV left. The size correction (after Kumagai and Oba) uses a static permittivity of 9.8.", "Aligned by the mean electrostatic potential, HSE06's valence-band top lies 0.50 eV below r²SCAN's, and its conduction-band bottom 0.01 eV above r²SCAN's, whose gap is 1.72 eV with the supercell's settings. Unless it is said below, a deep level stays put while those edges move, so its depth changes by that edge's shift.", "With r²SCAN, VASP also relaxed the states that are stable or nearly so in a larger supercell, of 144 atoms whose images lie 12.7 Å apart, and corrected them likewise. That changed their energies by −0.01 eV at +2, +0.04 eV at +1 and +0.02 eV at 0. The results include those changes, while the structures, the relaxation that follows a capture and any other state's energy are the first cell's. Counting from the valence-band top, the first cell alone gave (+2/+1) at 0.12 eV; (+1/0) at 0.71 eV.", "At a charge of +2, with two unpaired electrons and 49% of the atoms' spin on one Ni, it has 4 C at 1.93 to 1.96 Å and 6 Si at 2.26 to 2.33 Å. At a charge of +1, with one unpaired electron and 48% of the atoms' spin on one Ni, it has 4 C at 1.95 to 1.99 Å and 6 Si at 2.24 to 2.33 Å. At a charge of 0, it has 4 C at 1.98 Å and 6 Si at 2.26 Å.", "From its element at 0 K, whatever else that would form, it costs 0.49 eV less.", "At a charge of +1 the defect can capture an electron from the conduction-band bottom, which frees 1.54 eV. The atoms then move, by 0.5 amu^½ Å in mass-weighted distance, and give 0.21 eV to phonons, so the emission peaks at 1.33 eV. Of that relaxation, 0.10 eV is the correction for the cell's size, mostly for the ions' polarisation beyond it. The motion and its forces are only those within the cell. By the forces that set off that motion, the phonons' mean energy is 94 meV, and so the Huang–Rhys factor is 2.2. That makes the band 0.33 eV wide at half its height in the cold, and 0.34 eV at 300 K. The two states' parabolas cross 2.1 eV up, which is the classical barrier to capture without light. Any error in HSE06's gap passes into these energies. Stiff modes rule the phonons' mean energy, so the Huang–Rhys factor is a lower bound. This isn't the light of a transition within Ni's own d or f shells, which wasn't calculated. In our tests in GaN, this method's emission peaks were 0.15 to 0.9 eV too low.", "Where Ni has a partly filled d or f shell, its levels are less sure, since r²SCAN misplaces such a shell. No run was made at a negative charge, since the search stops where PBEsol shows no level of the defect's own for more electrons, so such a state isn't ruled out. That near the valence-band top, and at so high a charge, (+2/+1) may not lie in the gap at all, given the error of the correction for the cell's size.", "These numbers aren't settled, and are only for information. With the Fermi level at the valence-band top, the formation energy came out at 5.33 eV at a charge of +4 and 3.82 eV at +3.", "The level (+2/+1) lies inside r²SCAN's own valence band, and would leave the gap if it moved with that edge to HSE06's. Only its likeliest places were calculated, so a lower one may have been missed. Only the nearest neighbours are listed, so longer bonds may be left out.", "The functionals r²SCAN and HSE06 agree that this defect can turn positive (a donor level), but not on its charges: in r²SCAN it is stable at a charge of +2, +1 and 0; in HSE06 at +1 and 0. A level counts here however deep it is, and needn't dope the crystal. Further charges may be stable in each. The one level that can be compared is (+1/0): r²SCAN and HSE06 put it 31% and 30% of the way up their gaps, and differ by 1% of the gap. These results aren't independent: the hybrid starts from r²SCAN's structures and spins and tries no other charge, and r²SCAN takes HSE06's band edges. The defect wasn't calculated in DD-RSH-CAM.", "Across a series of dopants between the atoms in this crystal, r²SCAN, HSE06 and DD-RSH-CAM agree on the trend of the levels that all three give as values. Among 9 dopants, 35 pairs of those levels have the same charges and lie at least 5% of the gap apart in some functional, and all three put 35 of these pairs in the same order. That leaves out any level that one of them doesn't settle, on which they may agree less. On whether a dopant can turn positive, negative, both or neither anywhere in the gap, they agree for 9 of the 9 whose stable charges all three give."]}, "run_times": {"this_property": ["Our DFT code, r²SCAN single point (2 atoms, 432 k-points): 3 s on 4 vCPUs (AMD EPYC).", "Our DFT code, HSE06 single point with band energies (2 atoms, 432 k-points, bands at 1 k-point): 4 s on 16 vCPUs (AMD EPYC).", "Our DFT code, r²SCAN single point with band energies (2 atoms, 10×10×10 k-mesh, bands at 4 k-points): 3 s on 4 vCPUs (AMD EPYC).", "Our DFT code, r²SCAN DFPT Γ-point phonons, permittivity and Born charges with their ground state (2 atoms, 432 k-points, further k-points of its own for the field's response): 5 s on 4 vCPUs (AMD EPYC).", "pydefect, finite-size charge corrections, 30 runs: 2 to 3 s each on 4 vCPUs (AMD EPYC), summing to 81 s.", "Its runs, timed or not, include those on the perfect crystal, and any on an element, but not those behind its hull of competing phases."]}}